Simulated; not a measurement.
{"formula": "C8H24FeGe4N2S10", "space_group": "I-4", "property": "altermagnetism and spin splitting", "method": {"name": "r²SCAN+rVV10", "program": "dft", "known_error": "Its classing of a given order agreed with a second analysis for all 137 antiferromagnets in our tests, so it is as sure as the calculated order and structure."}, "notes": ["The remaining notes are on the crystal's structure and ground state.", "Without a U, the gap in r²SCAN+rVV10 of a compound with moments on an open d shell can be several times too narrow.", "r²SCAN+rVV10 can choose the wrong magnetic order, or give one to a crystal that really has none."], "values": {"is_altermagnet": false, "largest_spin_moment_within_a_sphere_μB": 3.3}, "structure": {"cell": {"a": 9.368, "c": 14.181}, "sites": [["N", "2a", 0, 0, 0], ["N", "2c", 0, 0.5, 0.25], ["H", "8g", -0.0265, 0.151, 0.1058], ["H", "8g", 0.0702, 0.8539, 0.8966], ["H", "8g", 0.0628, 0.6414, 0.1445], ["H", "8g", 0.1014, 0.6244, 0.3536], ["H", "8g", 0.0501, 0.283, 0.2343], ["H", "8g", 0.2003, 0.9001, 0.9838], ["Fe", "2b", 0, 0, 0.5], ["Ge", "8g", 0.0684, 0.6797, 0.6603], ["C", "8g", 0.0306, 0.3748, 0.1889], ["C", "8g", 0.06, 0.1146, 0.0609], ["S", "4f", 0, 0.5, 0.5653], ["S", "8g", 0.1152, 0.2461, 0.7479], ["S", "8g", 0.146, 0.1592, 0.421]], "relaxed_in": "r²SCAN+rVV10", "starting_structure": "a calculated one from the Materials Project"}, "ground_state": {"method": "r²SCAN+rVV10", "program": "dft", "energy_above_hull_meV_per_atom": 60, "magnetic_order": "antiferromagnetic"}, "notes_on_the_results": {"notes": ["In the calculated order, spins are parallel out to 9.37 Å, and opposed in all of the Fe–Fe pairs at 9.70 Å and in none at 13.25 Å. The real crystal's pattern can be another.", "It isn't an altermagnet, since a translation takes one spin's atoms to the other's, which makes the two spins' bands the same at every k-point. None of the orders that were searched is one.", "The remaining notes are on the crystal's structure and ground state.", "The spins lie 9.4 Å or more apart and hardly couple, so they would be paramagnetic at all but the lowest temperatures."]}}